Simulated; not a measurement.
{"formula": "FeNiSi", "space_group": "P6_3/mmc", "property": "magnetic moments under pressure", "method": {"name": "r²SCAN, from cells of slightly less and more volume with the shape and atoms relaxed, at 0 K", "program": "dft", "known_error": "In our tests of r²SCAN on three strongly magnetic metals, the net moment's fall with pressure was within 12% of the measured one in two of them, but three times too small in YFe₂, and in 29 crystals whose d ln m/d ln V was 1 or more, another meta-GGA found no magnetic order in half, and typically differed by a factor of two in the rest."}, "notes": ["The remaining notes are on the crystal's structure and ground state.", "r²SCAN puts the magnetic metals Cr, Fe and Co too low in energy beside many of their compounds, so one that has been made can seem unstable, most of all where that element is among its competing phases.", "r²SCAN can give a metal moments that are too large, or that the real one lacks, and can choose the wrong order."], "caution": "The crystal's structure or ground state is in some doubt; see the notes after the results.", "values": {"log_moment_slope_with_log_volume": 0.96, "hydrostatic_bulk_modulus_GPa": 193}, "structure": {"cell": {"a": 3.952, "c": 4.952}, "sites": [["Fe", "2a", 0, 0, 0], ["Ni", "2c", "1/3", "2/3", 0.25], ["Si", "2d", "1/3", "2/3", 0.75]], "relaxed_in": "r²SCAN", "starting_structure": "a calculated one from the Open Quantum Materials Database"}, "ground_state": {"method": "r²SCAN", "program": "dft", "energy_above_hull_meV_per_atom": 41, "magnetic_order": "antiferromagnetic"}, "notes_on_the_results": {"notes": ["With 2% less and more volume (steps of 0.02 in ln V), and the shape and atoms relaxed, in the same magnetic order, the pressure changes by +4.03 and −3.68 GPa, which is a bulk modulus of 193 GPa. Each 1% of volume changes a by 0.31% and c by 0.38%.", "The integral of the spin density's size, which is 0.98 μB per atom, changes by −1.96% when squeezed and by +1.88% when stretched, so d ln m/d ln V is 0.96.", "The remaining notes are on the crystal's structure and ground state.", "Another structure of this formula, one from the Materials Project in space group Pnma, lies 9 meV per atom below the crystal.", "In its magnetic order, a distortion strains the crystal by up to 1.9% and shifts atoms by up to 0.05 Å, which is averaged out in the structure that is given."]}, "run_times": {"this_property": ["r²SCAN relaxation in a fixed cell, 8 runs (12 atoms, 630 k-points, spin-polarised): from 24 s (3 steps) to 38 s (4 steps) on 16 vCPUs (Intel Xeon), summing to 3.9 min."]}}